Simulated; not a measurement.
{"formula": "PtC10N2H8Br2Cl2", "space_group": "P-1", "property": "spin–orbit splittings at the band edges", "method": {"name": "r²SCAN with spin–orbit coupling", "program": "dft", "known_error": "In our tests on 11 semiconductors with no atom heavier than tellurium, r²SCAN's split-off energies were typically 5% under the measured ones (in Carrier and Wei, arXiv:cond-mat/0403409), while its gaps are usually too narrow, and its spin splittings have had only one test against measurement (Sakano et al., arXiv:1205.3005)."}, "notes": ["The bands, and so the gap, were made self-consistent with spin–orbit coupling, with no atom moved.", "The crystal has an inversion, which with time reversal keeps every level twofold, so no band's spins are split.", "Coordinates of k are in the reciprocal axes of the conventional cell.", "The remaining notes are on the crystal's structure and ground state.", "In a crystal of molecules, the gap in r²SCAN+rVV10 was typically 35 to 45% narrower than by G₀W₀ in our tests.", "With spin–orbit coupling a gap in r²SCAN+rVV10 is usually too narrow, so it needn't be nearer the real one than the gap without."], "values": {"r²SCAN_gap_without_the_coupling_eV": 2.25, "r²SCAN_gap_with_the_coupling_eV": 1.96, "valence_top_at": "zone-boundary point k = (0.5, 0.5, 0)", "conduction_bottom_at": "near k = (0.42, −0.08, 0.21)", "valence_spin_splitting_meV": 0, "valence_spin_splitting_coefficient_α_eV_Å": 0, "conduction_spin_splitting_meV": 0, "conduction_spin_splitting_coefficient_α_eV_Å": 0}, "structure": {"cell": {"a": 3.891, "b": 8.312, "c": 10.11, "alpha": 89.06, "beta": 81.56, "gamma": 78.19}, "sites": [["N", "2i", 0.0379, 0.8256, 0.1397], ["H", "2i", 0.0602, 0.5647, 0.8156], ["H", "2i", 0.1288, 0.3328, 0.9795], ["H", "2i", 0.1468, 0.4813, 0.3987], ["H", "2i", 0.1913, 0.9755, 0.272], ["Pt", "1a", 0, 0, 0], ["C", "2i", 0.0013, 0.5527, 0.2061], ["C", "2i", 0.0355, 0.3215, 0.8851], ["C", "2i", 0.1106, 0.5791, 0.327], ["C", "2i", 0.1369, 0.8549, 0.2576], ["C", "2i", 0.1702, 0.7335, 0.353], ["Br", "2i", 0.2839, 0.7815, 0.5216], ["Cl", "2i", 0.371, 0.8169, 0.8457]], "relaxed_in": "r²SCAN+rVV10", "starting_structure": "a measured one from the Crystallography Open Database"}, "ground_state": {"method": "r²SCAN+rVV10", "program": "dft", "energy_above_hull_meV_per_atom": 287, "magnetic_order": "none"}, "notes_on_the_results": {"notes": ["Without the coupling, neither edge is a threefold level that lies clear of the other bands, so no split-off energy is given."]}, "run_times": {"this_property": ["r²SCAN single point (25 atoms, 36 k-points): 11 s on 4 vCPUs (AMD EPYC).", "r²SCAN single point (25 atoms, 160 k-points): 12 s on 16 vCPUs (AMD EPYC).", "r²SCAN single point with band energies, 3 runs (25 atoms, 36 k-points): from 7 s (bands at 15 k-points) to 11 s (bands at 114 k-points) on 16 vCPUs (AMD EPYC), summing to 26 s.", "r²SCAN+SOC single point with band energies (25 atoms, 36 k-points, with a search for the band edges over many further k-points): 16 s on 16 vCPUs (AMD EPYC).", "Together these used 15 vCPU-minutes."]}}